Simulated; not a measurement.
{"formula": "Ba4P2O", "space_group": "Cmce", "property": "spin–orbit splittings at the band edges", "method": {"name": "r²SCAN with spin–orbit coupling", "program": "dft", "known_error": "In our tests on 11 semiconductors with no atom heavier than tellurium, r²SCAN's split-off energies were typically 5% under the measured ones (in Carrier and Wei, arXiv:cond-mat/0403409), while its gaps are usually too narrow, and its spin splittings have had only one test against measurement (Sakano et al., arXiv:1205.3005)."}, "notes": ["The bands, and so the gap, were made self-consistent with spin–orbit coupling, with no atom moved.", "The crystal has an inversion, which with time reversal keeps every level twofold, so no band's spins are split.", "Coordinates of k are in the reciprocal axes of the conventional cell.", "The remaining notes are on the crystal's structure and ground state.", "The gap in r²SCAN+rVV10 is typically 20 to 30% too narrow, by our tests."], "structure": {"cell": {"a": 7.13, "b": 16.552, "c": 7.447}, "sites": [["Ba", "8e", 0.25, 0.0178, 0.25], ["Ba", "8f", 0, 0.1763, 0.9414], ["P", "8f", 0, 0.1351, 0.5214], ["O", "4a", 0, 0, 0]], "relaxed_in": "r²SCAN+rVV10", "starting_structure": "a calculated one from the Materials Project"}, "values": {"r²SCAN_gap_without_the_coupling_eV": 1.24, "r²SCAN_gap_with_the_coupling_eV": 1.24, "valence_top_at": "zone-boundary point k = (0, 1, 0)", "conduction_bottom_at": "zone-boundary point k = (0, 1, 0)", "valence_spin_splitting_meV": 0, "valence_spin_splitting_coefficient_α_eV_Å": 0, "conduction_spin_splitting_meV": 0, "conduction_spin_splitting_coefficient_α_eV_Å": 0}, "ground_state": {"method": "r²SCAN+rVV10", "program": "dft", "energy_above_hull_meV_per_atom": 0, "magnetic_order": "none"}, "notes_on_the_results": {"notes": ["Without the coupling, neither edge is a threefold level that lies clear of the other bands, so no split-off energy is given."]}, "run_times": {"this_property": ["r²SCAN single point, 2 runs (14 atoms): 8 s (24 k-points) and 13 s (96 k-points) on 4 vCPUs (AMD EPYC).", "r²SCAN single point with band energies (14 atoms, 24 k-points, bands at 51 k-points): 7 s on 16 vCPUs (AMD EPYC).", "r²SCAN single point with band energies (14 atoms, 24 k-points, bands at 11 k-points): 7 s on 4 vCPUs (AMD EPYC).", "r²SCAN+SOC single point with band energies (14 atoms, 24 k-points, with a search for the band edges): 7.3 min on 16 vCPUs (Intel Xeon).", "Together these used 2.0 vCPU-hours."]}}